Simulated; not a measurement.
{"formula": "C16H10N4", "space_group": "C2", "property": "spin–orbit splittings at the band edges", "method": {"name": "r²SCAN with spin–orbit coupling", "program": "dft", "known_error": "In our tests on 11 semiconductors with no atom heavier than tellurium, r²SCAN's split-off energies were typically 5% under the measured ones (in Carrier and Wei, arXiv:cond-mat/0403409), while its gaps are usually too narrow, and its spin splittings have had only one test against measurement (Sakano et al., arXiv:1205.3005)."}, "notes": ["The bands, and so the gap, were made self-consistent with spin–orbit coupling, with no atom moved.", "Coordinates of k are in the reciprocal axes of the conventional cell.", "The remaining notes are on the crystal's structure and ground state.", "In a crystal of molecules, the gap in r²SCAN+rVV10 was typically 35 to 45% narrower than by G₀W₀ in our tests."], "structure": {"cell": {"a": 22.183, "b": 3.778, "c": 6.871, "beta": 105.51}, "sites": [["C", "4c", 0.0287, 0, 0.4635], ["C", "4c", 0.0746, 0.149, 0.214], ["C", "4c", 0.0874, 0.8805, 0.5857], ["C", "4c", 0.0974, 0.7232, 0.7783], ["C", "4c", 0.139, 0.9217, 0.5005], ["C", "4c", 0.1562, 0.6141, 0.8824], ["C", "4c", 0.1989, 0.8107, 0.6119], ["C", "4c", 0.2071, 0.6577, 0.798], ["H", "4c", 0.058, 0.6867, 0.8407], ["H", "4c", 0.0673, 0.2493, 0.0613], ["H", "4c", 0.1636, 0.4931, 0.0301], ["H", "4c", 0.2378, 0.8444, 0.5464], ["H", "4c", 0.2533, 0.5672, 0.8798], ["N", "4c", 0.0224, 0.1273, 0.2797], ["N", "4c", 0.1318, 0.0614, 0.3132]], "relaxed_in": "r²SCAN+rVV10", "starting_structure": "a measured one from the Crystallography Open Database"}, "values": {"r²SCAN_gap_without_the_coupling_eV": 2.47, "r²SCAN_gap_with_the_coupling_eV": 2.47, "valence_top_at": "zone-boundary point k = (1, 0, 0)", "conduction_bottom_at": "zone-boundary point k = (1, 0, 0)", "valence_spin_splitting_meV": 0, "valence_spin_splitting_coefficient_α_eV_Å": "under 0.05", "conduction_spin_splitting_meV": 0, "conduction_spin_splitting_coefficient_α_eV_Å": "under 0.05"}, "ground_state": {"method": "r²SCAN+rVV10", "program": "dft", "energy_above_hull_meV_per_atom": 223, "magnetic_order": "none"}, "notes_on_the_results": {"notes": ["Without the coupling, the valence edge at the zone-boundary point k = (1, 0, 0) has three levels within 295 meV. With it, the second pair of levels there lies 164 meV lower than the first, and the third 295 meV lower. The closest fit to one threefold level has a split-off energy of 1.3 meV. That doesn't count as a value, since unrelated levels can fit so small an energy by chance.", "Without the coupling, the conduction edge isn't a threefold level that lies clear of the other bands, so it gets no split-off energy.", "Spins at the valence edge: the band's two branches lie within 1 meV of each other. Near the zone-boundary point k = (1, 0, 0) they have no splitting that is linear in k, or one with a coefficient under 0.05 eV Å.", "Spins at the conduction edge: the band's two branches lie within 1 meV of each other. Near the zone-boundary point k = (1, 0, 0) they have no splitting that is linear in k, or one with a coefficient under 0.05 eV Å.", "The remaining notes are on the crystal's structure and ground state.", "Its volume ends 6% smaller than in the measured structure from which it began. The calculation leaves out thermal and zero-point expansion."]}, "run_times": {"this_property": ["r²SCAN single point (30 atoms, 36 k-points): 10 s on 4 vCPUs (Intel Xeon).", "r²SCAN single point (30 atoms, 160 k-points): 9 s on 16 vCPUs (AMD EPYC).", "r²SCAN single point with band energies (30 atoms, 36 k-points, bands at 75 k-points): 10 s on 16 vCPUs (AMD EPYC).", "r²SCAN single point with band energies (30 atoms, 36 k-points, bands at 5 k-points): 12 s on 4 vCPUs (Intel Xeon).", "r²SCAN+SOC single point with band energies (30 atoms, 36 k-points, with a search for the band edges over many further k-points): 38 s on 16 vCPUs (AMD EPYC).", "Together these used 17 vCPU-minutes."]}}